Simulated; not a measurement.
{"formula": "CsNaU2O7", "space_group": "P4/mmm", "property": "Bader charges", "method": {"name": "r²SCAN, with Bader's analysis of the density", "program": "our DFT code", "known_error": "In our tests on over 100 crystals, our DFT code's and VASP's mean charges of an element differed by 0.01 e in the median, and by about 0.3 e at most, in perchlorates, where our DFT code's match a calculation with all the electrons."}, "notes": ["Sites are numbered by element in the order of the structure's list, and are given only where an element's atoms differ by 0.05 e or more.", "A Bader charge is not an oxidation state: in a salt it's usually smaller, and in an alloy it also counts how the atoms share the space.", "Our own script averages the atoms' charges, and gives any maximum of the density on a bond between two like atoms of a non-metal or metalloid to those atoms.", "The values leave out spin–orbit coupling.", "The remaining notes are on the crystal's structure and ground state.", "Where empty 5f levels set the gap, that in r²SCAN can be far narrower than a hybrid functional's, and we haven't tested it against measurement.", "With spin–orbit coupling a gap in r²SCAN is usually too narrow, so it needn't be nearer the real one than the gap without."], "structure": {"cell": {"a": 4.237, "c": 10.924}, "sites": [["Cs", "1a", 0, 0, 0], ["Na", "1b", 0, 0, 0.5], ["U", "2h", 0.5, 0.5, 0.3085], ["O", "1d", 0.5, 0.5, 0.5], ["O", "2h", 0.5, 0.5, 0.1363], ["O", "4i", 0, 0.5, 0.325]], "relaxed_in": "r²SCAN", "starting_structure": "a calculated one from the Alexandria database"}, "values": {"mean_charges_e": {"Cs": 0.91, "Na": 0.91, "U": 3.01, "O": -1.12}, "charges_of_unlike_sites_e": {"O1": -1.13, "O2": -1.03, "O3": -1.16}, "mean_basin_volumes_Å3": {"Cs": 38.3, "Na": 9.7, "U": 14.5, "O": 17.0}}, "ground_state": {"method": "r²SCAN", "program": "our DFT code", "energy_above_hull_meV_per_atom": 56, "magnetic_order": "none"}, "run_times": {"this_property": ["Our DFT code, r²SCAN single point with Bader charges (11 atoms, 196 k-points): 30 s on 4 vCPUs (Intel Xeon)."]}}